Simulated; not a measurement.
{"formula": "Y6BiSb3Se2", "space_group": "C2/m", "property": "Mössbauer parameters", "of": {"nucleus": "121Sb"}, "method": {"name": "r²SCAN+rVV10", "program": "dft", "known_error": "In our tests its isomer shifts missed 16 measured ones by 0.5 mm/s on average, and its quadrupole couplings missed 83 measured ones of various elements, three of them Sb's, by 10% in the median."}, "notes": ["The parameters are for atoms at rest. Velocities are for the γ ray of 37.13 keV. The coupling is eQVzz, for the ground level's tabulated quadrupole moment Q of −543 mb (Stone, IAEA, INDC(NDS)-0833, 2021). A site's number counts its element's sites in the structure's order.", "The isomer shift is against InSb, from the density at the nucleus by a straight line that is fitted to the measured shifts of 16 sites. In our tests that line put InSb itself at +0.47 mm/s, and not at zero. How well it ranks similar crystals hasn't been tested.", "Spin–orbit coupling is left out, which can move the gradients at and beside Bi and Sb. In our tests it moved some heavy elements' by next to nothing, and Bi's in Bi₂Se₃ by over half."], "caution": "Some of these results are doubtful; see the notes after them.", "values": {"sites": {"Sb1": {"isomer_shift_mm_per_s": 1.63, "quadrupole_coupling_mm_per_s": -1.44, "Vzz_1e21_V_per_m2": 3.28, "asymmetry": 0.22, "Vzz_axis": "at 74° to its shortest bond (to Y)"}, "Sb2": {"isomer_shift_mm_per_s": 1.64, "quadrupole_coupling_mm_per_s": -0.96, "Vzz_1e21_V_per_m2": 2.2, "asymmetry": 0.78, "Vzz_axis": "at 76° to its shortest bond (to Y)"}}, "mean_isomer_shift_mm_per_s": 1.64}, "structure": {"cell": {"a": 18.656, "b": 4.291, "c": 8.577, "beta": 103.11}, "sites": [["Y", "4i", 0.1687, 0, 0.5797], ["Y", "4i", 0.1699, 0, 0.09], ["Y", "4i", 0.4963, 0, 0.7435], ["Bi", "2a", 0, 0, 0], ["Sb", "2c", 0, 0, 0.5], ["Sb", "4i", 0.3351, 0, 0.1685], ["Se", "4i", 0.331, 0, 0.6634]], "relaxed_in": "r²SCAN+rVV10", "starting_structure": "a calculated one from the Alexandria database"}, "ground_state": {"method": "r²SCAN+rVV10", "program": "dft", "energy_above_hull_meV_per_atom": 13, "magnetic_order": "none"}, "notes_on_the_results": {"notes": ["At Sb2, a coarser mesh of k-points changes the quadrupole coupling by 0.13 mm/s.", "By Löwdin's projections, Sb1's valence shell holds 1.50 s and 4.00 p electrons, of which the p orbital along the axis of Vzz holds 1.34 electrons, and the two across it 1.33 each on average; Sb2's valence shell holds 1.51 s and 4.00 p electrons, of which the p orbital along the axis of Vzz holds 1.34 electrons, and the two across it 1.33 each on average. These counts move charge from anions to cations, so they compare only between sites with like neighbours, and to about 0.03 electron. In our tests an imbalance of under 0.2 electron followed the gradient poorly. In a few test crystals an s electron was worth about −19 mm/s of shift, and a p electron +1."]}, "run_times": {"this_property": ["r²SCAN+rVV10 single point with electric field gradients, 2 runs (12 atoms): 23 s (288 k-points) and 35 s (648 k-points) on 16 vCPUs (AMD EPYC).", "r²SCAN+rVV10 single point (12 atoms, 288 k-points): 26 s on 16 vCPUs (AMD EPYC).", "Together these used 22 vCPU-minutes."]}}